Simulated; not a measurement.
{"formula": "RaCaMgBi2", "space_group": "Cmc2_1", "property": "relaxed structure and formation energy", "method": {"name": "r²SCAN+rVV10", "program": "dft", "known_error": "On compounds with a large volume per atom in our tests, it missed measured formation enthalpies by 0.06 eV per atom and volumes by 1.7% on average."}, "notes": ["A learned potential took the relaxation's first steps, and DFT finished it. No distortion of lower symmetry was looked for, except any that an order of spins or orbitals brings, so the crystal may be unstable against one.", "The values with spin–orbit coupling rest on a further run, with no atom moved. All the others leave it out. In our tests on four compounds of Pb, formation energies lay 0.12 eV per atom below measured enthalpies on average without the coupling, and 0.03 below with it.", "The hull is built from a list of measured and predicted phases of these elements, in the same method. Most of those were relaxed by a learned potential and then loosely by DFT, which in a few left the potential's cell as it was.", "Without spin–orbit coupling, which lowers free atoms of Tl, Pb, Bi and Po, the cohesive energy is too high.", "A label such as Bi1 counts that element's sites, in the structure's order.", "The formation energy is relative to bcc Ra, fcc Ca, hcp Mg and rhombohedral Bi.", "Our list of phases has no other structure of this formula, so none was compared.", "Nearly all the compounds of Ra from which the hull is built are copies of like elements' compounds, so a missing competing phase is likelier than usual.", "Radium has no stable isotope, so this crystal is radioactive.", "Its two gaps alone don't show whether spin–orbit coupling has inverted the bands.", "Without spin–orbit coupling, the gap in r²SCAN+rVV10 of a compound of Pb, Bi or Po can be far wider than the real one, as it is in PbTe and Bi₂Te₃.", "With spin–orbit coupling a gap in r²SCAN+rVV10 is usually too narrow, unless the bands are inverted, so it needn't be nearer the real one than the gap without."], "caution": "Some of these results are doubtful; see the notes after them.", "values": {"formation_energy_eV_per_atom": -0.966, "energy_above_hull_meV_per_atom": 0, "cohesive_energy_eV_per_atom": 3.13, "band_gap_eV": 0.56, "gap_is_direct": false, "least_direct_gap_eV": 0.73, "density_g_per_cm3": 6.56, "volume_Å3_per_atom": 35.88, "magnetic_order": "none", "formation_energy_with_spin_orbit_eV_per_atom": -0.945, "band_gap_with_spin_orbit_eV": 0.15, "least_direct_gap_with_spin_orbit_eV": 0.35, "dimensions_of_bonding": 3, "is_polar": true, "nearest_neighbours_Å": {"Mg–Bi": 2.9, "Ca–Bi": 3.25, "Ra–Bi": 3.66}, "neighbours": {"Ra": "6 Bi (4 at 3.66, 1 at 3.76 and 1 at 3.94 Å), 1 Ca at 4.09 Å and 1 Mg at 4.18 Å", "Ca": "5 Bi (1 at 3.25, 2 at 3.30 and 2 at 3.33 Å), 4 Mg (2 at 3.50 and 2 at 3.75 Å), 2 Ca at 3.86 Å and 1 Ra at 4.09 Å [1 more Bi at 4.07 Å]", "Mg": "4 Bi (2 at 2.90, 1 at 3.00 and 1 at 3.03 Å), 4 Ca (2 at 3.50 and 2 at 3.75 Å) and 1 Ra at 4.18 Å", "Bi1": "2 Mg at 2.90 Å (115° apart), 1 Ca at 3.25 Å and 4 Ra (2 at 3.66, 1 at 3.76 and 1 at 3.94 Å)", "Bi2": "2 Mg at 3.00 and 3.03 Å, 4 Ca (2 at 3.30 and 2 at 3.33 Å) and 2 Ra at 3.66 Å"}, "lowest_mixture_of_other_formulas": [{"formula": "Ca2MgBi2", "space_group": "Cmc2_1", "share_of_atoms": 0.5, "formation_energy_eV_per_atom": -0.899, "structure_is_from": "OQMD"}, {"formula": "Ra2MgBi2", "space_group": "Ibam", "share_of_atoms": 0.5, "formation_energy_eV_per_atom": -0.937, "structure_is_by_analogy": true}], "energy_above_that_mixture_meV_per_atom": -48}, "structure": {"cell": {"a": 4.888, "b": 19.38, "c": 7.575}, "sites": [["Ra", "4a", 0, 0.1979, 0], ["Ca", "4a", 0, 0.0191, 0.2872], ["Mg", "4a", 0, 0.4087, 0.1147], ["Bi", "4a", 0, 0.1617, 0.5125], ["Bi", "4a", 0, 0.4427, 0.5047]], "relaxed_in": "r²SCAN+rVV10", "before_relaxation": {"source": "a guess, made by putting other elements into another crystal's structure, with its cell estimated from like compounds, by learned potentials and a fit to DFT's volumes", "space_group": "Cmc2_1", "cell": {"a": 4.967, "b": 19.623, "c": 7.64}, "sites": [["Ra", "4a", 0, 0.1984, 0], ["Ca", "4a", 0, 0.0176, 0.2702], ["Mg", "4a", 0, 0.4102, 0.0976], ["Bi", "4a", 0, 0.1575, 0.5076], ["Bi", "4a", 0, 0.4436, 0.4872]]}}, "notes_on_the_results": {"notes": ["With a gap as narrow as this crystal's, r²SCAN+rVV10 can put the wrong valley lowest, as it does in Ge.", "The relaxed crystal is itself among the listed phases, one built by analogy with a form of BaCaMgBi₂.", "No moments survive from a start with parallel spins.", "The band gap is indirect, from Γ to the zone-boundary point k = (0, 1, 0). The least direct gap lies at Γ. Here k is in the reciprocal axes of the conventional cell."]}, "run_times": {"relaxation_and_ground_state": ["The learned potential PET-MAD, first guess at the structure, which DFT may not use (10 atoms): 11 s on 4 vCPUs (AMD EPYC).", "r²SCAN+rVV10 single point, 2 runs (10 atoms, 36 k-points): 34 s and 2.1 min (spin-polarised) on 4 vCPUs (Intel Xeon).", "r²SCAN+rVV10 relaxation, 2 runs (10 atoms): 42 s (135 k-points, 2 steps) and 2.2 min (48 k-points, 9 steps) on 16 vCPUs (Intel Xeon).", "r²SCAN+rVV10 single point with band energies (10 atoms, 80 k-points, bands at 103 k-points): 67 s on 16 vCPUs (Intel Xeon).", "r²SCAN+rVV10 single point with band energies (10 atoms, 80 k-points, bands at 18 k-points): 83 s on 4 vCPUs (Intel Xeon).", "r²SCAN+rVV10+SOC single point with band energies, 2 runs (10 atoms, 36 k-points): 1.7 min (bands at 11 k-points) and 7.8 min (with a search for the band edges over many further k-points) on 16 vCPUs (Intel Xeon).", "Together these used 3.9 vCPU-hours."]}}